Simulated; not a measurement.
{"formula": "Ca6Pt2In", "space_group": "Immm", "property": "relaxed structure and formation energy", "method": {"name": "r²SCAN", "program": "our DFT code", "known_error": "On alloys and other crystals with few anions or none in our tests, it missed measured formation enthalpies by 0.05 eV per atom and volumes by 1.5% on average. Its competing phases and elements may have used any of our builds. Put on one zero, their energies agreed within 0.13 meV per atom in nine of ten, but about one magnetic run in fifty ended in another state."}, "notes": ["A learned potential took the relaxation's first steps, and DFT finished it. No distortion of lower symmetry was looked for, except any that an order of spins or orbitals brings, so the crystal may be unstable against one.", "The values with spin–orbit coupling rest on a further run, with no atom moved and the spins started along c. All the others leave it out. In our tests on six compounds, our DFT code and VASP differed by 0.01 eV per atom on average in the coupling's effect on the formation energy.", "The hull is built from a list of measured and predicted phases of these elements, in the same method. Most of those were relaxed by a learned potential and then loosely by DFT, which in a few left the potential's cell as it was.", "In our tests the cohesive energies of 22 transition metals missed by 0.4 eV per atom on average, and a compound carries its elements' errors in proportion.", "The states at the Fermi level are averaged over about 0.1 eV.", "A label such as Ca1 counts that element's sites, in the structure's order.", "The formation energy is relative to fcc Ca, fcc Pt and tetragonal In.", "Our list of phases has no other structure of this formula, so none was compared."], "caution": "Some of these results are doubtful; see the notes after them.", "structure": {"cell": {"a": 9.622, "b": 9.769, "c": 11.069}, "sites": [["Ca", "8l", 0, 0.3038, 0.2445], ["Ca", "8m", 0.1788, 0, 0.1568], ["Ca", "8n", 0.2937, 0.3225, 0], ["Pt", "4g", 0, 0.1965, 0], ["Pt", "4i", 0, 0, 0.3675], ["In", "2b", 0, 0.5, 0.5], ["In", "2d", 0.5, 0, 0.5]], "relaxed_in": "r²SCAN", "before_relaxation": {"source": "a calculated one from the Alexandria database", "space_group": "Immm", "cell": {"a": 9.636, "b": 9.781, "c": 11.136}, "sites": [["Ca", "8l", 0, 0.303, 0.2441], ["Ca", "8m", 0.1812, 0, 0.1575], ["Ca", "8n", 0.2946, 0.3213, 0], ["Pt", "4g", 0, 0.1922, 0], ["Pt", "4i", 0, 0, 0.3662], ["In", "2b", 0, 0.5, 0.5], ["In", "2d", 0.5, 0, 0.5]]}}, "values": {"formation_energy_eV_per_atom": -0.675, "energy_above_hull_meV_per_atom": 45, "cohesive_energy_eV_per_atom": 3.59, "band_gap_eV": 0.0, "states_at_fermi_level_per_eV_per_atom": 0.59, "unenhanced_sommerfeld_coefficient_mJ_per_K2_per_mol_of_atoms": 1.4, "density_g_per_cm3": 4.76, "volume_Å3_per_atom": 28.9, "magnetic_order": "ferromagnetic", "kind_of_order_is_decided_in_this_method": true, "net_moment_μB_per_formula_unit": 0.65, "formation_energy_with_spin_orbit_eV_per_atom": -0.653, "band_gap_with_spin_orbit_eV": 0.0, "states_at_fermi_level_with_spin_orbit_per_eV_per_atom": 0.61, "dimensions_of_bonding": 3, "is_polar": false, "nearest_neighbours_Å": {"Ca–Pt": 2.9, "Pt–In": 2.97, "Ca–In": 3.32}, "neighbours": {"Ca1": "2 Pt at 2.90 and 3.27 Å, 2 In at 3.32 and 3.42 Å and 9 Ca at 3.57 to 3.92 Å", "Ca2": "3 Pt (1 at 2.90 and 2 at 3.11 Å), 8 Ca at 3.44 to 3.80 Å and 1 In at 3.54 Å", "Ca3": "3 Pt (2 at 3.02 and 1 at 3.08 Å), 2 In at 3.32 and 3.72 Å and 8 Ca at 3.47 to 3.97 Å", "Pt1": "8 Ca (2 at 2.90, 2 at 3.08 and 4 at 3.11 Å) and 1 In at 2.97 Å", "Pt2": "8 Ca (2 at 2.90, 4 at 3.02 and 2 at 3.27 Å) and 1 Pt at 2.93 Å", "In1": "12 Ca (4 at 3.42, 4 at 3.54 and 4 at 3.72 Å) [icosahedron]", "In2": "2 Pt at 2.97 Å (180° apart) and 8 Ca at 3.32 Å"}, "lowest_mixture_of_other_formulas": [{"formula": "Ca5Pt2In", "space_group": "I4/mcm", "share_of_atoms": 0.508, "formation_energy_eV_per_atom": -0.791, "structure_is_by_analogy": true}, {"formula": "Ca7Pt3", "space_group": "Pnma", "share_of_atoms": 0.318, "formation_energy_eV_per_atom": -0.769, "structure_is_by_analogy": true}, {"formula": "Ca8In3", "space_group": "P-1", "share_of_atoms": 0.175, "formation_energy_eV_per_atom": -0.423, "structure_is_from": "the Materials Project"}], "energy_above_that_mixture_meV_per_atom": 45}, "notes_on_the_results": {"notes": ["The relaxed crystal is itself among the listed phases, one from Alexandria.", "DFT often gives a metal weak moments that the real one lacks, so this one's may not be real."]}, "run_times": {"relaxation_and_ground_state": ["The learned potential PET-MAD, first guess at the structure, which DFT may not use (18 atoms): 10 s on 4 vCPUs (AMD EPYC).", "Our DFT code, r²SCAN single point, 2 runs (18 atoms): 18 s (72 k-points, light settings) and 40 s (16 k-points, spin-polarised) on 4 vCPUs (AMD EPYC).", "Our DFT code, r²SCAN single point, 9 runs: from 12 s (18 atoms, 192 k-points) to 2.5 min (36 atoms, 32 k-points, spin-polarised, light settings) on 16 vCPUs (AMD EPYC), summing to 7.4 min.", "Our DFT code, r²SCAN relaxation (18 atoms, 72 k-points, spin-polarised, 4 steps): 56 s on 16 vCPUs (AMD EPYC).", "Our DFT code, r²SCAN single point with band energies (18 atoms, 192 k-points, bands at 90 k-points, spin-polarised): 91 s on 16 vCPUs (AMD EPYC).", "Our DFT code, r²SCAN single point with density of states (18 atoms, 45 k-points, 360-point k-mesh for the density of states, spin-polarised): 45 s on 16 vCPUs (AMD EPYC).", "Our DFT code, r²SCAN+SOC single point with density of states (18 atoms, 45 k-points, 360-point k-mesh for the density of states): 2.7 min on 16 vCPUs (AMD EPYC).", "Together these used 3.6 vCPU-hours."]}}